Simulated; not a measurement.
{"formula": "CaGd2Po4", "space_group": "P2/m", "property": "effective masses", "method": {"name": "r²SCAN+rVV10 without spin–orbit coupling or phonons, as the bare bands' conductivity masses, averaged over each edge's carriers at 300 K", "program": "The DFT code and BoltzTraP2 26.3.1", "known_error": "We have no test on magnets, whose masses depend strongly on the functional."}, "notes": ["A carrier's mass is the harmonic mean over directions.", "The distance to the next band is the least at one k-point, among the states within 0.1 eV of the edge.", "The moments are held in their order, which a real crystal may have lost at 300 K. Another order, even of nearly the same energy, can halve or double a heavy mass.", "The remaining notes are on the crystal's structure and ground state.", "Nearly all the compounds of Po from which the hull is built are copies of like elements' compounds, so a missing competing phase is likelier than usual.", "The ground state's band edges weren't searched for again with spin–orbit coupling, so its gap with that may be too wide. The ground state's two gaps alone don't show whether spin–orbit coupling has inverted the bands.", "Without spin–orbit coupling, the gap in r²SCAN+rVV10 of a compound of Pb, Bi or Po can be far wider than the real one, as it is in PbTe and Bi₂Te₃.", "With spin–orbit coupling a gap in r²SCAN+rVV10 is usually too narrow, unless the bands are inverted, so it needn't be nearer the real one than the gap without.", "r²SCAN+rVV10 can choose the wrong magnetic order, or give one to a crystal that really has none."], "caution": "Some of these results are doubtful; see the notes after them.", "values": {"electron_mass_mₑ": 0.42, "electron_masses_by_direction_mₑ": {"along b": 0.29, "along [101]": 0.31, "along [10−1]": 2.3}, "electron_density_of_states_mass_mₑ": 0.61, "effective_density_of_conduction_states_at_300_K_per_cm3": 1.2e+19, "distance_to_the_next_conduction_band_of_its_spin_eV": 0.06, "hole_mass_mₑ": 0.52, "hole_masses_by_direction_mₑ": {"along b": 0.39, "along a": 0.48, "normal to the ab plane": 0.85}, "hole_density_of_states_mass_mₑ": 0.64, "effective_density_of_valence_states_at_300_K_per_cm3": 1.3e+19, "distance_to_the_next_valence_band_of_its_spin_eV": 0.0}, "structure": {"cell": {"a": 7.718, "b": 4.505, "c": 7.826, "beta": 108.17}, "sites": [["Ca", "1a", 0, 0, 0], ["Gd", "1f", 0, 0.5, 0.5], ["Gd", "1g", 0.5, 0, 0.5], ["Po", "2m", 0.2516, 0, 0.7472], ["Po", "2n", 0.2612, 0.5, 0.2469]], "relaxed_in": "r²SCAN+rVV10", "starting_structure": "a guess, made by putting other elements into another crystal's structure, with its cell estimated from like compounds, by learned potentials and a fit to DFT's volumes"}, "ground_state": {"method": "r²SCAN+rVV10", "program": "dft", "energy_above_hull_meV_per_atom": 15, "magnetic_order": "antiferromagnetic"}, "notes_on_the_results": {"notes": ["Spin–orbit coupling, which is left out, takes much of r²SCAN+rVV10's gap, so the real masses may be far from these, and even several times lighter.", "The magnetic cell is twice as large as the crystal's primitive cell. That folds the bands, so the next band can be the same one, brought from another wavevector."]}, "run_times": {"this_property": ["r²SCAN+rVV10 single point with band energies, 6 runs (14 atoms, 80 k-points, spin-polarised): from 5.5 min (bands at 40 k-points) to 22 min (bands at 258 k-points) on 16 vCPUs (Intel Xeon), summing to 74 min.", "BoltzTraP2, band interpolation and Boltzmann transport (14 atoms, 12 bands, 743 irreducible k-points): 25 s on 4 vCPUs (AMD EPYC).", "Together these used 20 vCPU-hours."]}}